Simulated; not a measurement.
{"formula": "YMg6Al", "space_group": "Amm2", "property": "relaxed structure and formation energy", "method": {"name": "r²SCAN", "program": "dft", "known_error": "On alloys and other crystals with few anions or none in our tests, it missed measured formation enthalpies by 0.05 eV per atom and volumes by 1.5% on average. Its competing phases and elements may have used any of our builds. Put on one zero, their energies agreed within 0.13 meV per atom in nine of ten, but about one magnetic run in fifty ended in another state."}, "notes": ["A learned potential took the relaxation's first steps, and DFT finished it. No distortion of lower symmetry was looked for, except any that an order of spins or orbitals brings, so the crystal may be unstable against one.", "The hull is built from a list of measured and predicted phases of these elements, in the same method. Most of those were relaxed by a learned potential and then loosely by DFT, which in a few left the potential's cell as it was.", "In our tests the cohesive energies of 22 transition metals missed by 0.4 eV per atom on average, and a compound carries its elements' errors in proportion.", "The states at the Fermi level are averaged over about 0.1 eV.", "A label such as Mg1 counts that element's sites, in the structure's order.", "The formation energy is relative to hcp Y (ferromagnetic in r²SCAN, unlike the real metal; the moments lower that metal by about 40 meV per Y atom), hcp Mg and fcc Al.", "The relaxed crystal is itself among the listed phases, one from the Materials Project."], "caution": "Some of these results are doubtful; see the notes after them.", "values": {"formation_energy_eV_per_atom": -0.029, "energy_above_hull_meV_per_atom": 107, "cohesive_energy_eV_per_atom": 2.28, "band_gap_eV": 0.0, "states_at_fermi_level_per_eV_per_atom": 0.53, "unenhanced_sommerfeld_coefficient_mJ_per_K2_per_mol_of_atoms": 1.25, "density_g_per_cm3": 2.36, "volume_Å3_per_atom": 23.02, "magnetic_order": "none", "dimensions_of_bonding": 3, "is_polar": true, "nearest_neighbours_Å": {"Mg–Mg": 3.07, "Mg–Al": 3.11, "Y–Al": 3.12}, "neighbours": {"Y": "2 Al at 3.12 Å and 10 Mg at 3.16 to 3.35 Å [anticuboctahedron]", "Mg1": "10 Mg at 3.12 to 3.47 Å and 2 Y at 3.16 Å [anticuboctahedron]", "Mg2": "2 Al at 3.11 Å and 10 Mg at 3.12 to 3.44 Å [anticuboctahedron]", "Mg3": "8 Mg at 3.07 to 3.23 Å, 2 Al at 3.17 and 3.46 Å and 2 Y at 3.29 and 3.35 Å [anticuboctahedron]", "Mg4": "8 Mg at 3.09 to 3.47 Å, 2 Al at 3.12 Å and 2 Y at 3.20 Å [anticuboctahedron]", "Al": "10 Mg at 3.11 to 3.46 Å and 2 Y at 3.12 Å [anticuboctahedron]"}, "lowest_mixture_of_other_formulas": [{"formula": "Mg", "share_of_atoms": 0.625}, {"formula": "YMgAl", "space_group": "P-62m", "share_of_atoms": 0.375, "formation_energy_eV_per_atom": -0.364, "structure_is_from": "the Materials Project"}], "energy_above_that_mixture_meV_per_atom": 107}, "structure": {"cell": {"a": 5.055, "b": 6.217, "c": 11.72}, "sites": [["Y", "2a", 0, 0, 0], ["Mg", "2b", 0.5, 0, 0.1621], ["Mg", "2b", 0.5, 0, 0.636], ["Mg", "4d", 0, 0.2473, 0.7464], ["Mg", "4e", 0.5, 0.2491, 0.3974], ["Al", "2a", 0, 0, 0.4817]], "relaxed_in": "r²SCAN", "before_relaxation": {"source": "a calculated one from the Alexandria database", "space_group": "Amm2", "cell": {"a": 5.104, "b": 6.238, "c": 11.726}, "sites": [["Y", "2a", 0, 0, 0], ["Mg", "2b", 0.5, 0, 0.1622], ["Mg", "2b", 0.5, 0, 0.6375], ["Mg", "4d", 0, 0.2478, 0.7466], ["Mg", "4e", 0.5, 0.2488, 0.3991], ["Al", "2a", 0, 0, 0.4835]]}}, "notes_on_the_results": {"notes": ["In a separate calculation of its elastic constants at 0 K, a strain lowered the structure's energy, so it came out mechanically unstable. These values are for it undistorted.", "Learned potentials relaxed some other structures of this formula and put them higher, and DFT didn't calculate them, so one may still be lower.", "No lower state came from starting with parallel or opposed spins."]}, "run_times": {"relaxation_and_ground_state": ["The learned potential PET-MAD, first guess at the structure, which DFT may not use (8 atoms): 17 s on 4 vCPUs (AMD EPYC).", "r²SCAN single point, 8 runs (8 atoms): from 9 s (160 k-points, light settings) to 29 s (504 k-points) on 4 vCPUs (Intel Xeon), summing to 2.3 min.", "r²SCAN single point, 4 runs (16 atoms, spin-polarised, light settings): from 14 s to 31 s (both of those: 96 k-points) on 16 vCPUs (Intel Xeon), summing to 82 s.", "r²SCAN relaxation, 2 runs (8 atoms): 11 s (192 k-points, 5 steps) and 15 s (504 k-points, 3 steps) on 16 vCPUs (Intel Xeon).", "r²SCAN single point with band energies (8 atoms, 240 k-points, bands at 211 k-points): 17 s on 16 vCPUs (Intel Xeon).", "Together these used 44 vCPU-minutes."]}}